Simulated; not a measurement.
{"formula": "FeGaRuO6", "space_group": "P-31c", "property": "a calculation that gave no result", "of": {"calculation": "magnetocrystalline anisotropy", "settings": {"functional": "r2SCAN", "self-consistent": false}}, "method": {"name": "magnetocrystalline anisotropy, for the crystal as relaxed in r²SCAN+U (U = 2.5 eV on Fe)", "program": "dft"}, "notes": ["The remaining notes are on the crystal's structure and ground state.", "r²SCAN+U can choose the wrong magnetic order, or give one to a crystal that really has none."], "caution": "The crystal's structure or ground state is in some doubt; see the notes after the results.", "structure": {"cell": {"a": 4.961, "c": 8.637}, "sites": [["Fe", "2b", 0, 0, 0], ["Ga", "2c", "1/3", "2/3", 0.25], ["Ru", "2d", "2/3", "1/3", 0.25], ["O", "12i", 0.0078, 0.3479, 0.6286]], "relaxed_in": "r²SCAN+U (U = 2.5 eV on Fe)", "starting_structure": "a calculated one from the Alexandria database"}, "ground_state": {"method": "r²SCAN+U", "program": "dft", "energy_above_hull_meV_per_atom": 100, "magnetic_order": "ferrimagnetic"}, "notes_on_the_results": {"notes": ["The anisotropy is not settled, since the spins' response to spin–orbit coupling comes out unstable. An unstable response may be the method's fault, or the calculated collinear order may be no minimum.", "The remaining notes are on the crystal's structure and ground state.", "The Ru ions lie on a symmetry axis and, by a rough count from the net moment, may have their d level partly filled. Uniform strains that split it led to no clearly lower state, but no run started from a Jahn–Teller distortion that alternates from ion to ion. So r²SCAN+U could have missed a gap that needs such a distortion, or an order of the orbitals or charges.", "The crystal comes out as a metal with its U, which suits insulators: a U favours moments, and an order of charges or orbitals that would open a gap can be missed.", "The ground state leaves out spin–orbit coupling, which is strong on Ru, and can change or remove the moments, and with them the order and any gap."]}, "run_times": {"this_calculation": ["r²SCAN single point with force-theorem magnetic anisotropy, stopped by an error, 3 runs (18 atoms, 320 k-points, spin-polarised): 53 s to 1.7 min each on 16 vCPUs, summing to 3.9 min."]}}